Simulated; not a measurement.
{"formula": "CaZr4N6", "space_group": "Cmcm", "property": "spin–orbit splittings at the band edges", "method": {"name": "r²SCAN with spin–orbit coupling", "program": "dft", "known_error": "In our tests on 11 semiconductors with no atom heavier than tellurium, r²SCAN's split-off energies were typically 5% under the measured ones (in Carrier and Wei, arXiv:cond-mat/0403409), while its gaps are usually too narrow, and its spin splittings have had only one test against measurement (Sakano et al., arXiv:1205.3005)."}, "notes": ["The bands, and so the gap, were made self-consistent with spin–orbit coupling, with no atom moved.", "The crystal has an inversion, which with time reversal keeps every level twofold, so no band's spins are split.", "Coordinates of k are in the reciprocal axes of the conventional cell."], "values": {"r²SCAN_gap_without_the_coupling_eV": 1.02, "r²SCAN_gap_with_the_coupling_eV": 1.02, "valence_top_at": "near k = (0.17, 0, 0)", "conduction_bottom_at": "zone-boundary point k = (0, 1, 0)", "valence_spin_splitting_meV": 0, "valence_spin_splitting_coefficient_α_eV_Å": 0, "conduction_spin_splitting_meV": 0, "conduction_spin_splitting_coefficient_α_eV_Å": 0}, "structure": {"cell": {"a": 3.218, "b": 10.722, "c": 16.601}, "sites": [["Ca", "4c", 0, 0.154, 0.25], ["Zr", "8f", 0, 0.1022, 0.6411], ["Zr", "8f", 0, 0.3679, 0.5486], ["N", "4a", 0, 0, 0], ["N", "4c", 0, 0.8141, 0.25], ["N", "8f", 0, 0.2657, 0.0795], ["N", "8f", 0, 0.4726, 0.6546]], "relaxed_in": "r²SCAN", "starting_structure": "a calculated one from the Alexandria database"}, "ground_state": {"method": "r²SCAN", "program": "dft", "energy_above_hull_meV_per_atom": 0, "magnetic_order": "none"}, "notes_on_the_results": {"notes": ["Without the coupling, neither edge is a threefold level that lies clear of the other bands, so no split-off energy is given.", "The remaining notes are on the crystal's structure and ground state.", "At its size, the gap in r²SCAN is typically 20 to 40% too narrow, by our tests, and can be under half the real one."]}, "run_times": {"this_property": ["r²SCAN+SOC single point with band energies (22 atoms, 40 k-points, with a search for the band edges over many further k-points): 28 s on 16 vCPUs (AMD EPYC)."]}}